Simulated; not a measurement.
{"material": "amorphous Ge₆Te₇₈Se₁₆", "family": "selector and phase-change alloys", "design": {"base": "Te", "second": "Se", "second_percent": 16, "third": "Ge", "third_percent": 6, "fourth": null, "fourth_percent": 0}, "nominal_atomic_percent": {"Ge": 6.0, "Se": 16.0, "Te": 78.0}, "method": "One cell of this glass, which learned potentials quenched from the melt and DFT then relaxed. One cell's values scatter about the glass's. The melts were cooled under a load, which was chosen to bring six trial glasses near their measured densities. So fast a quench leaves more disorder than a real glass has, and the composition may really crystallise or unmix. VASP then calculated the cells in r²SCAN+rVV10 at one k-point, without spin. A cell counts as relaxed if no force is over 0.15 eV/Å. A learned potential proposes how the ions follow a strain or a field, and directions in which it slides are pinned. That can leave one cell's modulus a fifth too high. The moduli are Voigt's averages, an upper bound. Neighbours are counted within 0.4 Å of the sum of their covalent radii but not across four-membered rings, and their means are over the atoms. The mean bond length averages each kind of bond's median. The formation energy is from the elements' crystals and molecules, whose runs had their own cutoff and k-meshes, with no correction. The electrons' responses are plain r²SCAN's. The spectrum is of independent electrons on a finer mesh, with the empty bands raised by HSE06's shift. Tauc's line is fitted where α is 100,000 to 400,000 per cm. The index is at 1550 nm, from that spectrum alone. The index leaves out the defects' absorption, below the Tauc gap or under 0.25 eV in r²SCAN. A nearly gapless cell's index can be a fifth from the others'.", "check_against_measurements": {"summary": "Against measurements on chalcogenide films and glasses, this method's mean error, and its root-mean-square error in a change, were: density 3% low and 4% (32 cases, and 1 with no value); Young's modulus 14% low and 20% (32 cases); index 7% high and 11% (18 cases); dielectric constant κ 4% high and 24% (8 cases, and 2 with no value); Tauc gap 22% low and 29% (27 cases). Over amorphous materials of all sorts, they were 1% high and 2% for 50 bond lengths, and 1% high and 13% for 53 coordination numbers. Between like materials the Tauc gap did no better than predicting no change. There were too few cases to judge dielectric constant κ. No formation energy or thermal conductivity was compared.", "properties": {"density": {"bar": "met", "least_change_taken_as_resolved": "10%"}, "Young's modulus": {"bar": "missed, with an error in a change of 20%, against a bar of 13% and 44% for predicting no change", "least_change_taken_as_resolved": "22%"}, "refractive index": {"bar": "missed, with an error in a change of 11%, against a bar of 3.5% and 22% for predicting no change", "least_change_taken_as_resolved": "13%"}, "mean bond length": {"bar": "missed, with an error in a change of 2.7% among films, against a bar of 2% and 22% for predicting no change", "least_change_taken_as_resolved": "4%"}, "mean coordination number": {"bar": "missed, with an error in a change of 13% (15% among films), against a bar of 10% and 69% for predicting no change", "least_change_taken_as_resolved": "17%"}}, "failed": {"Tauc gap, between like materials": "an error in a change of 29%, against a bar of 9% and 24% for predicting no change"}}, "atoms_in_the_cell": {"Ge": 6, "Se": 16, "Te": 78}, "density_g_per_cm3": 5.451, "mean_coordination": 2.24, "mean_bond_length_angstrom": 2.719, "formation_energy_ev_per_atom": 0.077, "failures": ["It gave no elastic constants. The learned potential, which proposes the ions' moves, kept sliding into other minima."], "structure_from_the_learned_potential": {"cubic_cell_side_angstrom": 15.076, "positions_angstrom": {"Ge": [[4.641, 10.261, 11.752], [13.979, 6.368, 4.651], [9.563, 7.225, 2.705], [11.859, 4.435, 2.782], [5.531, 6.746, 7.389], [7.976, 10.401, 13.251]], "Se": [[13.035, 6.494, 2.439], [9.836, 5.128, 3.812], [6.568, 6.343, 9.517], [12.884, 2.928, 4.281], [12.216, 6.618, 6.246], [6.177, 8.824, 12.946], [5.678, 8.907, 6.547], [5.462, 3.936, 12.297], [6.293, 5.164, 5.784], [7.175, 7.312, 3.209], [3.414, 8.858, 10.249], [4.98, 4.356, 2.254], [3.985, 13.703, 1.852], [9.654, 9.883, 11.69], [9.553, 5.973, 10.941], [11.631, 3.415, 0.636]], "Te": [[6.706, 0.629, 11.12], [1.246, 12.0, 11.219], [6.804, 12.695, 13.051], [9.543, 14.75, 13.562], [3.338, 10.908, 7.614], [11.737, 1.162, 12.782], [4.168, 6.393, 10.799], [6.359, 3.03, 7.242], [13.316, 14.298, 8.159], [3.408, 7.116, 13.864], [8.142, 12.507, 4.947], [10.06, 7.142, 0.124], [8.969, 10.329, 0.618], [7.22, 15.073, 8.469], [3.412, 0.562, 11.386], [1.608, 4.838, 13.15], [2.131, 1.671, 1.946], [4.902, 11.2, 1.464], [9.789, 1.498, 4.598], [0.644, 8.26, 5.099], [6.198, 5.477, 14.253], [0.209, 4.132, 4.634], [7.336, 0.116, 5.206], [8.311, 8.948, 5.616], [3.687, 2.965, 3.972], [0.478, 14.66, 4.396], [2.562, 6.221, 4.96], [12.715, 11.922, 13.986], [0.93, 12.499, 7.899], [12.19, 13.734, 3.598], [11.203, 8.809, 8.945], [14.985, 12.086, 5.35], [7.64, 1.568, 14.322], [9.185, 6.036, 8.318], [9.216, 10.373, 7.873], [13.319, 10.412, 8.073], [0.13, 8.654, 13.94], [3.961, 14.593, 14.075], [4.062, 14.582, 5.278], [12.526, 8.878, 13.207], [14.582, 1.081, 6.673], [0.78, 14.291, 14.794], [13.121, 14.517, 0.162], [7.267, 3.352, 2.9], [0.189, 9.049, 9.493], [5.994, 12.013, 10.411], [12.787, 12.387, 11.259], [3.519, 7.853, 1.483], [0.734, 14.789, 11.512], [14.949, 5.459, 8.882], [13.76, 11.251, 2.162], [14.546, 2.917, 12.355], [14.917, 5.671, 0.032], [8.935, 4.644, 14.674], [10.081, 14.975, 2.34], [10.056, 12.315, 10.661], [10.751, 2.168, 10.289], [14.188, 2.94, 0.594], [13.584, 7.13, 10.976], [1.38, 12.622, 1.976], [3.725, 2.193, 14.85], [4.034, 11.811, 5.114], [10.191, 14.963, 8.639], [11.758, 4.869, 11.751], [3.045, 6.06, 7.797], [6.825, 0.86, 1.862], [0.188, 8.94, 1.636], [0.244, 2.791, 9.671], [2.917, 11.405, 13.409], [10.746, 9.202, 3.889], [3.816, 14.966, 8.109], [3.506, 2.653, 7.846], [7.393, 12.568, 1.181], [9.495, 3.45, 7.415], [7.894, 3.154, 11.195], [12.547, 4.555, 7.675], [6.285, 8.408, 1.056], [10.755, 12.597, 5.801]]}}, "structure_relaxed_by_dft": {"cubic_cell_side_angstrom": 15.255, "positions_angstrom": {"Ge": [[4.583, 10.388, 12.054], [14.216, 6.533, 4.603], [9.695, 7.251, 2.65], [12.238, 4.649, 2.558], [5.491, 6.811, 7.702], [7.944, 10.608, 13.614]], "Se": [[13.474, 6.685, 2.298], [10.115, 5.086, 3.487], [6.567, 6.47, 9.818], [13.172, 3.164, 4.149], [12.302, 6.752, 6.038], [6.158, 9.006, 13.252], [5.84, 8.955, 6.785], [5.069, 3.788, 12.055], [6.135, 5.31, 5.97], [7.337, 7.16, 3.29], [3.546, 8.939, 10.494], [4.688, 4.377, 2.585], [3.846, 13.737, 1.968], [9.553, 9.909, 11.988], [9.682, 5.823, 10.932], [12.047, 3.834, 0.318]], "Te": [[6.514, 0.377, 10.748], [1.251, 12.191, 11.417], [6.868, 12.946, 13.333], [9.483, 0.052, 13.289], [3.779, 10.923, 7.69], [11.605, 1.461, 12.288], [4.249, 6.355, 11.117], [6.595, 3.074, 7.196], [13.445, 14.796, 8.758], [3.22, 6.806, 14.587], [8.105, 12.095, 5.226], [9.942, 7.502, 0.029], [8.978, 10.588, 0.761], [7.22, 15.24, 8.007], [3.103, 0.745, 11.724], [1.949, 3.788, 13.564], [2.222, 1.311, 2.39], [5.345, 11.66, 1.728], [9.96, 0.966, 4.905], [0.752, 8.393, 5.121], [6.109, 5.531, 14.576], [0.315, 4.306, 4.661], [7.434, 14.982, 4.898], [8.658, 8.977, 5.761], [3.623, 2.813, 4.407], [15.129, 15.112, 4.644], [2.644, 6.374, 5.268], [12.831, 11.892, 14.389], [1.607, 12.854, 8.033], [11.679, 13.664, 3.264], [11.565, 8.795, 9.191], [0.275, 12.541, 5.669], [7.649, 2.093, 13.927], [9.301, 6.128, 8.368], [9.564, 10.355, 8.066], [13.577, 10.619, 8.636], [0.422, 8.331, 14.245], [3.95, 15.051, 14.206], [4.16, 14.242, 4.75], [12.941, 8.685, 14.078], [14.688, 1.269, 7.058], [0.523, 14.42, 15.145], [13.039, 14.681, 15.073], [7.186, 3.708, 2.724], [0.569, 9.447, 9.721], [5.953, 12.175, 10.74], [12.92, 12.183, 11.549], [3.55, 8.41, 1.578], [0.51, 15.036, 11.898], [14.872, 6.129, 8.878], [13.34, 11.572, 2.41], [14.815, 3.172, 12.193], [0.576, 5.088, 0.325], [8.979, 4.932, 14.597], [9.748, 1.583, 2.175], [10.195, 12.186, 10.993], [10.509, 2.237, 9.795], [14.302, 2.641, 0.45], [13.749, 7.31, 11.422], [0.598, 12.785, 2.272], [4.143, 2.188, 0.45], [4.627, 11.471, 5.005], [10.69, 15.052, 8.428], [12.049, 5.095, 11.695], [3.006, 6.133, 8.151], [6.954, 1.181, 1.566], [0.705, 9.029, 1.629], [0.665, 3.63, 9.711], [2.761, 11.459, 13.649], [10.931, 9.166, 3.947], [4.385, 14.812, 7.717], [3.628, 2.207, 7.825], [7.742, 13.036, 1.281], [9.469, 3.668, 6.953], [7.291, 3.012, 11.011], [12.749, 4.813, 7.628], [6.499, 7.81, 0.951], [10.888, 12.419, 5.63]]}}, "run_times": ["melt and quench on a learned NEP in LAMMPS, and an anneal on PET-MAD-S 1.6, 6 runs (100 atoms): 830 to 1,167 s each on 4 vCPUs (AMD EPYC).", "r²SCAN+rVV10 relaxation in VASP, 6 runs (100 atoms): 976 to 3,492 s each on 16 vCPUs (AMD EPYC, Intel Xeon).", "a step, with no result, 4 runs: 65 to 151 s each on 16 vCPUs (AMD EPYC, Intel Xeon).", "r²SCAN+rVV10 elastic constants in VASP, 5 runs (100 atoms): 1,193 to 2,479 s each on 16 vCPUs (AMD EPYC, Intel Xeon).", "HSE06 levels in VASP, 4 runs (100 atoms): 206 to 371 s each on 16 vCPUs (AMD EPYC, Intel Xeon).", "r²SCAN optical spectrum in VASP, 4 runs (100 atoms): 707 to 1,010 s each on 16 vCPUs (AMD EPYC, Intel Xeon).", "r²SCAN+rVV10 elastic constants in VASP, with no result: 408 s on 16 vCPUs (AMD EPYC)."]}